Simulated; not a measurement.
{"formula": "Ag2HgSiSe2S2", "space_group": "Fmm2", "property": "Raman spectrum", "method": {"name": "harmonic modes at Γ, from force constants, Born charges and Raman tensors by perturbation theory in r²SCAN, with Placzek's formula for a powder's areas at 532 nm and 300 K, off resonance", "program": "The DFT code, with our own scripts for the modes, their symmetries and their areas", "known_error": "In our tests on 40 insulators, half of 110 measured Raman lines were met within 1.4%, and nine in ten within 7%."}, "notes": ["Strongest means of largest area. Widths aren't calculated, and a narrow line may stand taller.", "Only a few kinds of bond are examined in naming a mode's motion, so it may also stretch others.", "Stability away from Γ wasn't calculated.", "The values leave out spin–orbit coupling.", "The remaining notes are on the crystal's structure and ground state.", "r²SCAN puts Cu's and Ag's filled d levels too high, so such a compound's gap is typically 0.6 to 1.1 eV too narrow, and can close."], "caution": "Some of these results are doubtful; see the notes after them.", "structure": {"cell": {"a": 8.013, "b": 8.198, "c": 11.757}, "sites": [["Ag", "8b", 0.25, 0.25, 0], ["Hg", "4a", 0, 0, 0.2456], ["Si", "4a", 0, 0, 0.7285], ["Se", "8c", 0, 0.2166, 0.8525], ["S", "8d", 0.2166, 0, 0.6229]], "relaxed_in": "r²SCAN", "starting_structure": "a calculated one from the Open Quantum Materials Database"}, "values": {"lines_allowed_by_symmetry": 21, "strongest_line_cm-1": null, "strongest_line_percent_of_area": null, "strongest_line_efficiency_1e-9_per_cm_per_sr": null, "total_efficiency_1e-9_per_cm_per_sr": null, "lines": [{"frequency_cm-1": 11, "symmetry": "B1", "area_percent_of_strongest": null, "kinetic_energy_and_motion": "Hg 56%, Ag 31%"}, {"frequency_cm-1": 24, "symmetry": "B2", "area_percent_of_strongest": null, "kinetic_energy_and_motion": "Ag 50%, Hg 33%"}, {"frequency_cm-1": 41, "symmetry": "A2", "area_percent_of_strongest": null, "kinetic_energy_and_motion": "Ag 84%"}, {"frequency_cm-1": 43, "symmetry": "A1", "area_percent_of_strongest": null, "kinetic_energy_and_motion": "Hg 64%"}, {"frequency_cm-1": 62, "symmetry": "B2", "area_percent_of_strongest": null, "kinetic_energy_and_motion": "Ag 85%"}, {"frequency_cm-1": 65, "symmetry": "B1", "area_percent_of_strongest": null, "kinetic_energy_and_motion": "Ag 86%"}, {"frequency_cm-1": 105, "symmetry": "B1", "area_percent_of_strongest": null, "kinetic_energy_and_motion": "Ag 36%, Se 26%, S 22%"}, {"frequency_cm-1": 125, "symmetry": "B2", "area_percent_of_strongest": null, "kinetic_energy_and_motion": "Se 48%, Hg 21%, Ag 18%"}, {"frequency_cm-1": 125, "symmetry": "A1", "area_percent_of_strongest": null, "kinetic_energy_and_motion": "Ag 55%, Se 31%"}, {"frequency_cm-1": 156, "symmetry": "A2", "area_percent_of_strongest": null, "kinetic_energy_and_motion": "Se 85%"}, {"frequency_cm-1": 165, "symmetry": "B1", "area_percent_of_strongest": null, "kinetic_energy_and_motion": "S 41%, Se 38%"}, {"frequency_cm-1": 167, "symmetry": "B2", "area_percent_of_strongest": null, "kinetic_energy_and_motion": "Se 82%"}, {"frequency_cm-1": 180, "symmetry": "A1", "area_percent_of_strongest": null, "kinetic_energy_and_motion": "Se 90%"}, {"frequency_cm-1": 233, "symmetry": "B1", "area_percent_of_strongest": null, "kinetic_energy_and_motion": "S 78%"}, {"frequency_cm-1": 237, "symmetry": "A1", "area_percent_of_strongest": null, "kinetic_energy_and_motion": "S 82%, Se 17%"}, {"frequency_cm-1": 238, "symmetry": "B2", "area_percent_of_strongest": null, "kinetic_energy_and_motion": "S 78%"}, {"frequency_cm-1": 262, "symmetry": "A2", "area_percent_of_strongest": null, "kinetic_energy_and_motion": "S 92%"}, {"frequency_cm-1": 302, "symmetry": "A1", "area_percent_of_strongest": null, "kinetic_energy_and_motion": "S 58%, Se 23%, Si 18%"}, {"frequency_cm-1": 369, "symmetry": "B2", "area_percent_of_strongest": null, "kinetic_energy_and_motion": "Si 85%"}, {"frequency_cm-1": 467, "symmetry": "A1", "area_percent_of_strongest": null, "kinetic_energy_and_motion": "Si 62%, S 35%; stretches Si–S"}, {"frequency_cm-1": 480, "symmetry": "B1", "area_percent_of_strongest": null, "kinetic_energy_and_motion": "Si 62%, S 38%; stretches Si–S"}], "optical_modes_by_where_symmetry_allows_them": {"Raman": "3A2", "Raman and infrared": "6A1 + 6B1 + 6B2"}, "mean_electronic_permittivity": 7.87}, "ground_state": {"method": "r²SCAN", "program": "dft", "energy_above_hull_meV_per_atom": 41, "magnetic_order": "none"}, "notes_on_the_results": {"notes": ["In r²SCAN the least direct gap is only 0.67 eV, under our limit of 0.7 eV, below which a response of third order depends strongly on the gap, and may not be converged. So the lines' areas are unsettled, and nothing that rests on them counts as a value.", "Its lines under 50 cm⁻¹ aren't counted among the strongest, in the shares or in the efficiencies. They lie close to the laser's own line, and their areas go nearly as the inverse square of an unsure frequency. As calculated, and in percent of the strongest line above 50 cm⁻¹, those areas are 7 at 11, 9 at 24, 6 at 41 and 141 at 43 cm⁻¹.", "By the unsettled areas, the line of largest area above 50 cm⁻¹, at 180 cm⁻¹ and of symmetry A1, has an efficiency of 5323 × 10⁻⁹ per cm and steradian, and 30% of the area of all the transverse lines above 50 cm⁻¹. Together, they have 17502 × 10⁻⁹ per cm and steradian.", "In the vibration at 180 cm⁻¹, with the largest move of an atom taken as 0.1 Å, the first-order changes of length include +0.02 Å for Si–Se (2.30 Å long), +0.02 Å for Ag–S (2.52 Å long) and −0.11 Å for Hg–Se (2.64 Å long).", "With a least direct gap of only 0.67 eV in r²SCAN, the Raman strengths are rough, and in our test a gap of 1.2 eV gave ZnO the wrong strongest line. They grow fast as a gap narrows, so any error in the gap shows in them, and a laser of 2.33 eV that is near the real gap, or above it, gives other strengths, by resonance.", "The lowest frequency is too near zero to tell whether the crystal would distort, since for such a vibration a real one under 20 cm⁻¹ can't be told from an imaginary one.", "The polar mode at 11 cm⁻¹ is so soft that a small error in the forces would move it far.", "Polar modes are given at their transverse frequencies, with only the Raman area that is scattered within about 15 cm⁻¹ of those. Their longitudinal and oblique waves scatter at other frequencies, up to 511 cm⁻¹, and are left out of the lines, the total and the shares."]}, "run_times": {"this_property": ["r²SCAN DFPT Γ-point phonons, permittivity and Born charges with their ground state (8 atoms, 200 k-points, further k-points of its own for the field's response): 97 s on 16 vCPUs (AMD EPYC).", "r²SCAN DFPT Γ-point phonons with their ground state (8 atoms, 864 k-points): 1.8 min on 16 vCPUs (AMD EPYC).", "r²SCAN DFPT Raman tensors and χ⁽²⁾ with their ground state (8 atoms, 4×4×4 k-mesh, 7×7×7 k-mesh for the density and further k-points of its own for the field's response): 12 min on 16 vCPUs (AMD EPYC).", "Together these used 4.2 vCPU-hours."]}}